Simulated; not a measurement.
{"material": "Si₀.₉₃₇₅Ge₀.₀₆₂₅/Si₀.₈₁₂₅Ge₀.₁₈₇₅ on Si₀.₉₃₇₅Ge₀.₀₆₂₅(001)", "family": "junctions of silicon, germanium and tin", "design": {"substrate": "Si0.9375Ge0.0625", "face": "001", "first": "Si0.9375Ge0.0625", "second": "Si0.8125Ge0.1875"}, "junction": "Si₀.₉₃₇₅Ge₀.₀₆₂₅/Si₀.₈₁₂₅Ge₀.₁₈₇₅ on Si₀.₉₃₇₅Ge₀.₀₆₂₅(001)", "substrate": "Si0.9375Ge0.0625", "face": "001", "method": "VASP. Each layer is strained to the substrate's lattice and relaxed in r²SCAN+rVV10. Its band edges are HSE06's, plus the shift that spin–orbit coupling gives the valence edge in r²SCAN. A superlattice of the two, relaxed in r²SCAN, lines them up. An alloy's conduction edge is the centre of its lowest unfolded valley. Its valence edge comes from the centre of its cell's three top levels, split again by the standard three-band formula, with its parents' calculated splitting under this strain and the cell's own strength of spin–orbit coupling.", "check_against_measurements": {"summary": "Against 19 measured junctions on (001), the barrier for holes missed by 0.10 eV on average, which passed narrowly. Most were measured by only one laboratory each, 17 have pure silicon as one side, and only three differ in tin, by up to 10%. The four barriers for electrons all join silicon to alloys with at most 35% germanium, so those in germanium-rich or tin alloys are unchecked, as are junctions of germanium with its tin alloys, the (110) face and the gaps.", "properties": {"barrier for holes": {"bar": "met", "least_change_taken_as_resolved": "0.2 eV"}, "barrier for electrons": {"bar": "missed, with only four measured junctions against the six needed, though those were 0.05 eV off on average", "least_change_taken_as_resolved": "0.2 eV"}}}, "limits": "The atoms are at rest and the interfaces abrupt. Each layer is taken as coherent and uniform, whether or not it could be grown so. This method's gaps are mostly too small, by up to about 0.3 eV in cubic III–V compounds, 0.5 in cubic II–VI ones and 0.9 in ZnO, so it can close a narrow gap that is really open. Against the centre of the top levels in cells of 256 atoms, in r²SCAN without spin–orbit coupling, an alloy's valence edge was mostly within 0.04 eV, but up to 0.12 too low in alloys of very unlike anions, whose highest, partly localised level lay up to 0.18 above it. The small cell also mixes the valleys, so the conduction edge can lie 0.3 eV above the cell's lowest level, and is then uncertain by about 0.1.", "definition": "A barrier is the step in energy that a carrier meets in passing from the first layer into the second, as the mean of the superlattice's two interfaces. For electrons it is the second layer's conduction edge less the first's, and for holes the first layer's valence edge less the second's.", "barriers_eV": {"HSE06": {"electrons": 0.046, "holes": -0.119}, "HSE06 with spin–orbit coupling": {"electrons": 0.046, "holes": -0.131}}, "alignment_as_calculated": "of type II, with electrons in the first layer and holes in the second, whose edges lie 0.96 eV apart, though its smaller barrier is near enough to zero for the method's error to change the type", "first_layer": {"material": "Si0.9375Ge0.0625", "cell": "one special quasirandom structure of 32 atoms", "unstrained_a_by_Vegards_law_A": 5.445, "mean_strain_in_plane_percent": 0.0, "strain_along_growth_axis_percent": -0.03, "mean_tensile_stress_in_plane_GPa": 0.1, "mean_bond_lengths_A": {"Si–Ge": 2.386, "Si–Si": 2.354}, "band_gap_eV": {"HSE06": 1.116, "HSE06 with spin–orbit coupling": 1.094}, "HSE06_valleys_above_conduction_edge_eV": {"Δ": [0.01, 0.01, 0.0], "X": [0.14, 0.12, 0.11], "L": [1.02, 1.02, 1.02, 1.02], "Γ": [2.15]}, "splitting_of_top_two_valence_bands_from_its_parents_under_this_strain_eV": 0.0, "small_cells_own_highest_level_above_the_valence_edge_eV": 0.001, "structure_before_relaxing": {"cell_A": [[7.7, 0.0, 0.0], [0.0, 7.7, 0.0], [0.0, 0.0, 10.89]], "symbols": ["Si", "Si", "Si", "Si", "Si", "Si", "Si", "Si", "Si", "Si", "Si", "Si", "Si", "Si", "Si", "Si", "Si", "Si", "Si", "Si", "Si", "Ge", "Si", "Si", "Si", "Si", "Si", "Si", "Si", "Si", "Si", "Ge"], "positions_A": [[0.0, 0.0, 0.681], [1.925, 0.0, 2.042], [1.925, 1.925, 3.403], [0.0, 1.925, 4.764], [0.0, 0.0, 6.126], [1.925, 0.0, 7.487], [1.925, 1.925, 8.848], [0.0, 1.925, 10.209], [0.0, 3.85, 0.681], [1.925, 3.85, 2.042], [1.925, 5.775, 3.403], [0.0, 5.775, 4.764], [0.0, 3.85, 6.126], [1.925, 3.85, 7.487], [1.925, 5.775, 8.848], [0.0, 5.775, 10.209], [3.85, 0.0, 0.681], [5.775, 0.0, 2.042], [5.775, 1.925, 3.403], [3.85, 1.925, 4.764], [3.85, 0.0, 6.126], [5.775, 0.0, 7.487], [5.775, 1.925, 8.848], [3.85, 1.925, 10.209], [3.85, 3.85, 0.681], [5.775, 3.85, 2.042], [5.775, 5.775, 3.403], [3.85, 5.775, 4.764], [3.85, 3.85, 6.126], [5.775, 3.85, 7.487], [5.775, 5.775, 8.848], [3.85, 5.775, 10.209]]}, "structure_after_relaxing": {"cell_A": [[7.7, 0.0, 0.0], [0.0, 7.7, 0.0], [0.0, 0.0, 10.886]], "symbols": ["Si", "Si", "Si", "Si", "Si", "Si", "Si", "Si", "Si", "Si", "Si", "Si", "Si", "Si", "Si", "Si", "Si", "Si", "Si", "Si", "Si", "Ge", "Si", "Si", "Si", "Si", "Si", "Si", "Si", "Si", "Si", "Ge"], "positions_A": [[-0.0, 0.001, 0.679], [1.922, 0.004, 2.045], [1.921, 1.929, 3.402], [0.003, 1.928, 4.759], [0.023, 0.003, 6.1], [1.922, 0.003, 7.479], [1.924, 1.926, 8.845], [0.003, 1.928, 10.21], [0.004, 3.85, 0.684], [1.922, 3.847, 2.045], [1.925, 5.772, 3.396], [0.004, 5.772, 4.758], [0.001, 3.847, 6.12], [1.922, 3.847, 7.48], [1.902, 5.775, 8.826], [0.004, 5.772, 10.21], [3.851, 0.024, 0.699], [5.779, 0.004, 2.046], [5.779, 1.925, 3.408], [3.846, 1.928, 4.759], [3.827, -0.0, 6.105], [5.778, 0.003, 7.479], [5.776, 1.948, 8.865], [3.847, 1.929, 10.211], [3.847, 3.827, 0.704], [5.779, 3.847, 2.046], [5.775, 5.776, 3.402], [3.847, 5.772, 4.758], [3.85, 3.851, 6.125], [5.779, 3.847, 7.481], [5.799, 5.752, 8.845], [3.848, 5.772, 10.211]]}}, "second_layer": {"material": "Si0.8125Ge0.1875", "cell": "one special quasirandom structure of 32 atoms", "unstrained_a_by_Vegards_law_A": 5.473, "mean_strain_in_plane_percent": -0.51, "strain_along_growth_axis_percent": 0.21, "mean_tensile_stress_in_plane_GPa": -0.7, "mean_bond_lengths_A": {"Ge–Ge": 2.426, "Si–Ge": 2.383, "Si–Si": 2.351}, "band_gap_eV": {"HSE06": 1.043, "HSE06 with spin–orbit coupling": 1.01}, "HSE06_valleys_above_conduction_edge_eV": {"Δ": [0.0, 0.0, 0.05], "X": [0.09, 0.09, 0.16], "L": [0.91, 0.89, 0.89, 0.9], "Γ": [2.12]}, "splitting_of_top_two_valence_bands_from_its_parents_under_this_strain_eV": 0.035, "small_cells_own_highest_level_above_the_valence_edge_eV": -0.001, "structure_before_relaxing": {"cell_A": [[7.7, 0.0, 0.0], [0.0, 7.7, 0.0], [0.0, 0.0, 10.999]], "symbols": ["Si", "Si", "Si", "Si", "Si", "Si", "Ge", "Si", "Si", "Ge", "Si", "Si", "Si", "Si", "Si", "Si", "Si", "Ge", "Ge", "Si", "Si", "Si", "Si", "Ge", "Si", "Si", "Si", "Si", "Si", "Si", "Si", "Ge"], "positions_A": [[0.0, 0.0, 0.687], [1.925, 0.0, 2.062], [1.925, 1.925, 3.437], [0.0, 1.925, 4.812], [0.0, 0.0, 6.187], [1.925, 0.0, 7.562], [1.925, 1.925, 8.937], [0.0, 1.925, 10.311], [0.0, 3.85, 0.687], [1.925, 3.85, 2.062], [1.925, 5.775, 3.437], [0.0, 5.775, 4.812], [0.0, 3.85, 6.187], [1.925, 3.85, 7.562], [1.925, 5.775, 8.937], [0.0, 5.775, 10.311], [3.85, 0.0, 0.687], [5.775, 0.0, 2.062], [5.775, 1.925, 3.437], [3.85, 1.925, 4.812], [3.85, 0.0, 6.187], [5.775, 0.0, 7.562], [5.775, 1.925, 8.937], [3.85, 1.925, 10.311], [3.85, 3.85, 0.687], [5.775, 3.85, 2.062], [5.775, 5.775, 3.437], [3.85, 5.775, 4.812], [3.85, 3.85, 6.187], [5.775, 3.85, 7.562], [5.775, 5.775, 8.937], [3.85, 5.775, 10.311]]}, "structure_after_relaxing": {"cell_A": [[7.7, 0.0, 0.0], [0.0, 7.7, 0.0], [0.0, 0.0, 10.969]], "symbols": ["Si", "Si", "Si", "Si", "Si", "Si", "Ge", "Si", "Si", "Ge", "Si", "Si", "Si", "Si", "Si", "Si", "Si", "Ge", "Ge", "Si", "Si", "Si", "Si", "Ge", "Si", "Si", "Si", "Si", "Si", "Si", "Si", "Ge"], "positions_A": [[0.023, -0.006, 0.665], [1.917, -0.001, 2.068], [1.922, 1.902, 3.453], [0.024, 1.924, 4.828], [-0.003, -0.007, 6.165], [1.919, -0.027, 7.516], [1.9, 1.929, 8.887], [-0.024, 1.926, 10.292], [-0.023, 3.858, 0.666], [1.918, 3.85, 2.068], [1.922, 5.798, 3.451], [-0.003, 5.775, 4.802], [0.004, 3.857, 6.164], [1.919, 3.878, 7.516], [1.901, 5.772, 8.887], [0.003, 5.776, 10.266], [3.826, -0.007, 0.705], [5.781, -0.029, 2.051], [5.778, 1.95, 3.453], [3.826, 1.924, 4.829], [3.854, -0.008, 6.175], [5.783, -0.0, 7.532], [5.8, 1.921, 8.889], [3.876, 1.926, 10.296], [3.873, 3.859, 0.706], [5.782, 3.878, 2.052], [5.779, 5.752, 3.451], [3.853, 5.775, 4.803], [3.847, 3.857, 6.175], [5.783, 3.85, 7.532], [5.799, 5.779, 8.887], [3.846, 5.776, 10.266]]}}, "superlattice_before_relaxing": {"cell_A": [[7.7, 0.0, 0.0], [0.0, 7.7, 0.0], [0.0, 0.0, 32.782]], "symbols": ["Si", "Si", "Si", "Si", "Si", "Si", "Si", "Si", "Si", "Si", "Si", "Si", "Si", "Si", "Si", "Si", "Si", "Si", "Si", "Si", "Si", "Ge", "Si", "Si", "Si", "Si", "Si", "Si", "Si", "Si", "Si", "Ge", "Si", "Si", "Si", "Si", "Si", "Si", "Si", "Si", "Si", "Si", "Si", "Si", "Si", "Si", "Si", "Si", "Si", "Si", "Si", "Si", "Si", "Si", "Ge", "Si", "Si", "Ge", "Si", "Si", "Si", "Si", "Si", "Si", "Si", "Ge", "Ge", "Si", "Si", "Si", "Si", "Ge", "Si", "Si", "Si", "Si", "Si", "Si", "Si", "Ge", "Si", "Si", "Si", "Si", "Si", "Ge", "Si", "Si", "Si", "Ge", "Ge", "Si", "Si", "Si", "Si", "Si"], "positions_A": [[7.7, 0.001, 0.679], [1.922, 0.004, 2.045], [1.921, 1.929, 3.402], [0.003, 1.928, 4.759], [0.023, 0.003, 6.1], [1.922, 0.003, 7.479], [1.924, 1.926, 8.845], [0.003, 1.928, 10.21], [0.004, 3.85, 0.684], [1.922, 3.847, 2.045], [1.925, 5.772, 3.396], [0.004, 5.772, 4.758], [0.001, 3.847, 6.12], [1.922, 3.847, 7.48], [1.902, 5.775, 8.826], [0.004, 5.772, 10.21], [3.851, 0.024, 0.699], [5.779, 0.004, 2.046], [5.779, 1.925, 3.408], [3.846, 1.928, 4.759], [3.827, 7.7, 6.105], [5.778, 0.003, 7.479], [5.776, 1.948, 8.865], [3.847, 1.929, 10.211], [3.847, 3.827, 0.704], [5.779, 3.847, 2.046], [5.775, 5.776, 3.402], [3.847, 5.772, 4.758], [3.85, 3.851, 6.125], [5.779, 3.847, 7.481], [5.799, 5.752, 8.845], [3.848, 5.772, 10.211], [7.7, 0.001, 11.566], [1.922, 0.004, 12.931], [1.921, 1.929, 14.288], [0.003, 1.928, 15.645], [0.004, 3.85, 11.571], [1.922, 3.847, 12.932], [1.925, 5.772, 14.283], [0.004, 5.772, 15.644], [3.851, 0.024, 11.586], [5.779, 0.004, 12.932], [5.779, 1.925, 14.294], [3.846, 1.928, 15.645], [3.847, 3.827, 11.591], [5.779, 3.847, 12.933], [5.775, 5.776, 14.288], [3.847, 5.772, 15.644], [0.023, 7.694, 16.995], [1.917, 7.7, 18.397], [1.922, 1.902, 19.782], [0.024, 1.924, 21.157], [7.697, 7.693, 22.494], [1.919, 7.673, 23.846], [1.9, 1.929, 25.216], [7.677, 1.926, 26.622], [7.678, 3.858, 16.995], [1.918, 3.85, 18.397], [1.922, 5.798, 19.781], [7.698, 5.775, 21.132], [0.004, 3.857, 22.494], [1.919, 3.878, 23.846], [1.901, 5.772, 25.216], [0.003, 5.776, 26.596], [3.826, 7.693, 17.035], [5.781, 7.671, 18.38], [5.778, 1.95, 19.783], [3.826, 1.924, 21.159], [3.854, 7.693, 22.505], [5.783, 7.7, 23.862], [5.8, 1.921, 25.219], [3.876, 1.926, 26.625], [3.873, 3.859, 17.035], [5.782, 3.878, 18.382], [5.779, 5.752, 19.781], [3.853, 5.775, 21.133], [3.847, 3.857, 22.504], [5.783, 3.85, 23.861], [5.799, 5.779, 25.217], [3.846, 5.776, 26.596], [0.023, 7.694, 27.963], [1.917, 7.7, 29.366], [1.922, 1.902, 30.751], [0.024, 1.924, 32.126], [7.678, 3.858, 27.964], [1.918, 3.85, 29.366], [1.922, 5.798, 30.749], [7.698, 5.775, 32.1], [3.826, 7.693, 28.003], [5.781, 7.671, 29.349], [5.778, 1.95, 30.751], [3.826, 1.924, 32.127], [3.873, 3.859, 28.004], [5.782, 3.878, 29.35], [5.779, 5.752, 30.75], [3.853, 5.775, 32.101]]}, "superlattice_after_relaxing": {"cell_A": [[7.7, 0.0, 0.0], [0.0, 7.7, 0.0], [0.0, 0.0, 32.782]], "symbols": ["Si", "Si", "Si", "Si", "Si", "Si", "Si", "Si", "Si", "Si", "Si", "Si", "Si", "Si", "Si", "Si", "Si", "Si", "Si", "Si", "Si", "Ge", "Si", "Si", "Si", "Si", "Si", "Si", "Si", "Si", "Si", "Ge", "Si", "Si", "Si", "Si", "Si", "Si", "Si", "Si", "Si", "Si", "Si", "Si", "Si", "Si", "Si", "Si", "Si", "Si", "Si", "Si", "Si", "Si", "Ge", "Si", "Si", "Ge", "Si", "Si", "Si", "Si", "Si", "Si", "Si", "Ge", "Ge", "Si", "Si", "Si", "Si", "Ge", "Si", "Si", "Si", "Si", "Si", "Si", "Si", "Ge", "Si", "Si", "Si", "Si", "Si", "Ge", "Si", "Si", "Si", "Ge", "Ge", "Si", "Si", "Si", "Si", "Si"], "positions_A": [[7.7, -0.005, 0.696], [1.927, -0.006, 2.049], [1.926, 1.929, 3.396], [0.003, 1.929, 4.751], [0.023, 0.005, 6.097], [1.921, 0.004, 7.479], [1.924, 1.926, 8.847], [0.004, 1.929, 10.214], [0.008, 3.853, 0.693], [1.927, 3.855, 2.048], [1.927, 5.771, 3.406], [0.002, 5.771, 4.759], [0.0, 3.845, 6.119], [1.921, 3.847, 7.481], [1.901, 5.775, 8.827], [0.004, 5.771, 10.214], [3.851, -0.004, 0.689], [5.773, -0.0, 2.049], [5.774, 1.927, 3.403], [3.846, 1.929, 4.759], [3.827, 7.701, 6.106], [5.779, 0.004, 7.482], [5.776, 1.949, 8.869], [3.846, 1.93, 10.215], [3.842, 3.853, 0.686], [5.773, 3.85, 2.04], [5.773, 5.773, 3.404], [3.848, 5.771, 4.763], [3.85, 3.849, 6.127], [5.779, 3.846, 7.483], [5.799, 5.751, 8.848], [3.846, 5.772, 10.216], [7.701, 0.002, 11.569], [1.921, 0.007, 12.938], [1.921, 1.929, 14.303], [-0.0, 1.925, 15.661], [0.003, 3.849, 11.577], [1.921, 3.844, 12.939], [1.926, 5.773, 14.284], [0.005, 5.777, 15.643], [3.849, 0.026, 11.59], [5.779, 0.005, 12.933], [5.78, 1.92, 14.301], [3.85, 1.925, 15.652], [3.847, 3.825, 11.599], [5.779, 3.846, 12.942], [5.774, 5.781, 14.291], [3.845, 5.777, 15.643], [0.029, 7.695, 17.004], [1.928, 7.699, 18.394], [1.927, 1.901, 19.778], [0.024, 1.924, 21.15], [7.696, 7.692, 22.487], [1.918, 7.672, 23.841], [1.899, 1.929, 25.214], [7.676, 1.925, 26.621], [7.683, 3.857, 17.003], [1.928, 3.851, 18.394], [1.927, 5.799, 19.778], [7.696, 5.775, 21.121], [0.003, 3.857, 22.487], [1.918, 3.878, 23.841], [1.9, 5.772, 25.214], [0.003, 5.776, 26.594], [3.821, 7.697, 17.0], [5.773, 7.676, 18.366], [5.774, 1.95, 19.777], [3.826, 1.924, 21.159], [3.855, 7.692, 22.503], [5.784, 7.7, 23.858], [5.801, 1.921, 25.215], [3.877, 1.925, 26.624], [3.868, 3.855, 16.999], [5.773, 3.874, 18.367], [5.774, 5.752, 19.767], [3.855, 5.775, 21.131], [3.848, 3.857, 22.503], [5.784, 3.85, 23.858], [5.8, 5.779, 25.214], [3.847, 5.776, 26.596], [0.023, 7.694, 27.962], [1.915, 7.699, 29.367], [1.919, 1.901, 30.752], [0.024, 1.923, 32.134], [7.677, 3.858, 27.963], [1.916, 3.851, 29.367], [1.92, 5.798, 30.753], [7.703, 5.775, 32.115], [3.826, 7.692, 28.006], [5.783, 7.668, 29.352], [5.781, 1.95, 30.753], [3.826, 1.923, 32.123], [3.874, 3.859, 28.006], [5.784, 3.881, 29.354], [5.78, 5.752, 30.762], [3.848, 5.776, 32.104]]}, "run_times": ["r²SCAN+rVV10 relaxation of a strained layer in VASP, 2 runs (32 atoms): 680 to 1,019 s each on 16 vCPUs (AMD EPYC, Intel Xeon).", "r²SCAN and HSE06 levels of a strained layer in VASP, 2 runs (32 atoms): 369 to 941 s each on 16 vCPUs (AMD EPYC, Intel Xeon).", "r²SCAN levels of a strained layer, without and with spin–orbit coupling, in VASP, 2 runs (32 atoms): 329 to 433 s each on 16 vCPUs (AMD EPYC).", "r²SCAN relaxation of the superlattice in VASP (96 atoms): 254 s on 60 vCPUs (AMD EPYC)."]}